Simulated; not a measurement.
{"formula": "ScRu4ZnGa2", "space_group": "P4/mmm", "property": "magnetic ground state among collinear orders", "method": {"name": "r²SCAN", "program": "dft", "known_error": "On metals with no moment on V to Ni or in an f shell in our tests, it told rightly whether a magnet has a net moment or is an antiferromagnet in 4 of 7, gave moments to 7 of 18 that have no magnetic order, and made weak magnets' moments several times too large. Its competing phases and elements may have used any of our builds. Put on one zero, their energies agreed within 0.13 meV per atom in nine of ten, but about one magnetic run in fifty ended in another state."}, "notes": ["The moments are spins alone, and a site's is that within a sphere whose radius is about 0.4 of its atom's shortest bond."], "caution": "Some of these results are doubtful; see the notes after them.", "values": {"magnetic_order": "ferromagnetic", "kind_of_order_is_decided_in_this_method": true, "net_moment_μB_per_formula_unit": 1.94, "magnetisation_T": 0.2, "site_moments_μB": {"Sc": -0.07, "Ru": 0.49}, "spin_polarisation_at_fermi_level_percent": -40, "list_of_orders": [{"order": "parallel spins", "energy_meV_per_magnetic_atom": 0}, {"order": "spins opposed in none of the Ru–Ru pairs at 2.86 Å, none at 3.05 Å and all at 3.24 Å (0.4 μB on Ru)", "energy_meV_per_magnetic_atom": 3.6}, {"order": "spins opposed in all of the Ru–Ru pairs at 2.86 Å, none at 3.05 Å and none at 3.24 Å (0.2 μB on Ru)", "energy_meV_per_magnetic_atom": 9.5}, {"order": "no moments", "energy_meV_per_magnetic_atom": 10.4}]}, "structure": {"cell": {"a": 4.309, "c": 6.103}, "sites": [["Sc", "1a", 0, 0, 0], ["Ru", "4i", 0, 0.5, 0.2653], ["Zn", "1d", 0.5, 0.5, 0.5], ["Ga", "1b", 0, 0, 0.5], ["Ga", "1c", 0.5, 0.5, 0]], "relaxed_in": "r²SCAN", "starting_structure": "a calculated one from the Open Quantum Materials Database"}, "ground_state": {"method": "r²SCAN", "program": "dft", "energy_above_hull_meV_per_atom": 69}, "notes_on_the_results": {"notes": ["By their coarse meshes of k-points, the list's energies can be several meV off.", "The polarisation is averaged over about 0.1 eV, and is negative since it favours the minority spin.", "DFT often gives a metal weak moments that the real one lacks, so this one's may not be real.", "This is the lowest state found from 14 collinear starts. The list's distances and energies, per Ru, are from rougher runs with fewer k-points, on the structure relaxed from parallel spins. With the two compared states relaxed and with the full k-points, the best other state, which has no moments, lies 13.2 meV per Ru higher. An order that turns over less often, as with two layers up and two down, or unevenly, as with one spin in four, lies closer to parallel spins, at +5.2 meV per Ru with the full k-points, but isn't counted as the best other state. At least one more order whose period is longer than the shortest in its direction lies closer too, and isn't counted either. The list leaves out further states, from +12.4 up.", "The ground state leaves out spin–orbit coupling, which is strong on Ru, and can change or remove the moments, and with them the order and any gap."]}}